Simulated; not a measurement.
{"formula": "V5W4Mn", "space_group": "P4/mmm", "property": "electric field gradients and quadrupole couplings", "method": {"name": "r²SCAN", "program": "dft", "known_error": "In our tests on 74 crystals, none a known magnet or with a U, 83 quadrupole couplings lay typically 10% from the measured ones, but small ones can be far off, and in four salts with nearly degenerate d orbitals Fe's Mössbauer splittings were mostly 1.6 to 3 times too large."}, "notes": ["The gradients are for atoms at rest. Vzz is the tensor's principal value of largest size. A coupling is the size of eQVzz/h, for the isotope's tabulated quadrupole moment Q (Stone, IAEA, INDC(NDS)-0833, 2021). A site's number counts its element's sites in the structure's order.", "Spin–orbit coupling is left out, which can move the gradients at and beside W. In our tests it moved some heavy elements' by next to nothing, and Bi's in Bi₂Se₃ by over half.", "We haven't compared a gradient at W1 and W2 with measurement, so the known error doesn't cover it.", "The gradients are those of the magnetic state, whose order, uneven filling of the orbitals or slight distortion can give a site a gradient or an asymmetry that the structure's symmetry forbids. Where it makes a site's atoms differ, the largest is given. An NQR line leaves out the hyperfine field of that order, which would split it.", "The remaining notes are on the crystal's structure and ground state.", "r²SCAN can give a metal moments that are too large, or that the real one lacks, and can choose the wrong order."], "caution": "Some of these results are doubtful; see the notes after them.", "structure": {"cell": {"a": 3.052, "c": 15.271}, "sites": [["V", "1a", 0, 0, 0], ["V", "2g", 0, 0, 0.202], ["V", "2g", 0, 0, 0.4028], ["W", "2h", 0.5, 0.5, 0.1008], ["W", "2h", 0.5, 0.5, 0.3027], ["Mn", "1d", 0.5, 0.5, 0.5]], "relaxed_in": "r²SCAN", "starting_structure": "a calculated one from the Alexandria database"}, "values": {"sites": {"V1": {"Vzz_1e21_V_per_m2": 0.15, "asymmetry": 0.0, "Vzz_axis": "along c", "isotope": "51V", "quadrupole_coupling_size_MHz": 0.187, "highest_NQR_line_MHz": 0.04}, "V2": {"Vzz_1e21_V_per_m2": -0.06, "asymmetry": 0.0, "Vzz_axis": "along c", "isotope": "51V", "quadrupole_coupling_size_MHz": 0.072, "highest_NQR_line_MHz": 0.015}, "V3": {"Vzz_1e21_V_per_m2": 0.35, "asymmetry": 0.0, "Vzz_axis": "along c", "isotope": "51V", "quadrupole_coupling_size_MHz": 0.439, "highest_NQR_line_MHz": 0.094}, "W1": {"Vzz_1e21_V_per_m2": 0.53, "asymmetry": 0.0}, "W2": {"Vzz_1e21_V_per_m2": 6.3, "asymmetry": 0.0}, "Mn": {"Vzz_1e21_V_per_m2": -2.72, "asymmetry": 0.0, "isotope": "55Mn", "quadrupole_coupling_size_MHz": 21.7, "highest_NQR_line_MHz": 6.52}}}, "ground_state": {"method": "r²SCAN", "program": "dft", "energy_above_hull_meV_per_atom": 26, "magnetic_order": "ferrimagnetic"}, "notes_on_the_results": {"notes": ["At V1, a coarser mesh of k-points changes the gradient by 22%.", "At V2, a coarser mesh of k-points changes the gradient by 29%.", "By Löwdin's projections, V1's d orbitals hold 3.98 electrons, and dxy + dx²−y² − (dxz + dyz)/2 − dz² is 0.00, with z along the axis of Vzz; V2's d orbitals hold 3.99 electrons, and dxy + dx²−y² − (dxz + dyz)/2 − dz² is +0.01, with z along the axis of Vzz; V3's d orbitals hold 3.95 electrons, and dxy + dx²−y² − (dxz + dyz)/2 − dz² is 0.00, with z along the axis of Vzz. These counts move charge from anions to cations, so they compare only between sites with like neighbours, and to about 0.03 electron. A positive imbalance makes Vzz more positive, but uneven p orbitals, which aren't counted, often outweigh it.", "At W1, W2 and Mn, a coarser mesh of k-points may change the gradient by up to a quarter, or by 0.04 × 10²¹ V/m² where it is small."]}, "run_times": {"this_property": ["r²SCAN single point with electric field gradients, 2 runs (10 atoms, spin-polarised): 44 s (1,350 k-points) and 69 s (2,888 k-points) on 16 vCPUs (AMD EPYC).", "r²SCAN single point (10 atoms, 784 k-points, spin-polarised): 43 s on 16 vCPUs (AMD EPYC).", "Together these used 42 vCPU-minutes."]}}